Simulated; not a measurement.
{"material": "amorphous Be₀.₈Al₀.₂O₁.₁ on 4H-SiC", "family": "amorphous insulators on GaN and silicon carbide", "design": {"channel": "4H-SiC", "host": "Be", "guest": "Al", "share": 0.2, "nitrogen": 0}, "what": "one periodic stack of amorphous Be₀.₈Al₀.₂O₁.₁ and 4H-SiC(0001), with two interfaces", "formula": "Al12Be48C120H24O78Si120", "method": "Quenched from the melt with the learned potential PET-MAD, and partly relaxed in r²SCAN with the channel's inner planes held. The barriers use this stack's line-up, HSE06 edges for the channel, and dielectric-dependent PBE0 edges for the vibrating glass. The channel is two mirrored halves, whose backs are capped with hydrogen and face each other across a gap.", "check_against_measurements": {"summary": "Barriers for holes were compared with 18 photoemission values from three groups, mostly of simple oxides on GaN. A change of insulator within one group's values was 0.63 eV off, against 1.03 eV for predicting no change, but among the metal oxides alone it was hardly better than predicting no change. Barriers for electrons failed the same check (1.6 eV off, no better than no change), and oxynitrides, the interface's own dipole and the other properties are unchecked.", "properties": {"barrier for holes": {"bar": "missed, with an error in a change of 0.63 eV, where 0.5 was allowed and predicting no change gives 1.03", "least_change_taken_as_resolved": "0.65 eV"}}, "failed": {"barrier for electrons": "an error in a change of 1.63 eV, against a bar of 0.50 and 1.60 for predicting no change"}}, "known_limit": "Against 12 measured cases on GaN and SiC, ten of this method's conduction edges were within about 0.8 eV, as often high as low. MgO's was about 3 eV too low, and that of an oxide of Al and Ti 1.5 eV too high. So a change in the barrier for electrons between insulators was no better than predicting none.", "caveats": ["By our own rule, a cell is partly crystallised if its cations' strongest Bragg peak is over half a perfect crystal's. Glassy ones have 0.15 to 0.4 of it, and some lie between.", "The hybrid's gaps of these glasses can miss those of real films by about 2 eV either way. Silica's is 9.9 eV against a measured 8.9 (Afanas'ev and Stesmans, 2000), and MgO's barriers on GaN are 2.3 eV for holes and 0.1 for electrons, against a measured 1.2 and 2.8 (Supardan and colleagues, 2019)."], "quench_ps": 13.8, "partly_crystallised": false, "strongest_bragg_peak_of_the_cations": 0.22, "barriers_ev": {"electrons": 1.271, "holes": 3.592}, "r2scan_gap_at_one_k_point_ev": 2.921, "largest_force_left_ev_angstrom": 0.022, "structure_from_learned_potential": {"lattice_angstrom": [[9.228, 5.328, 0.0], [-9.228, 5.328, 0.0], [0.0, 0.0, 43.697]], "sites_fractional": [["Si", 0.993, 0.4963, 0.6299], ["Si", 0.1658, 0.8329, 0.6266], ["Si", 0.0029, 0.0024, 0.6275], ["Si", 0.1723, 0.3356, 0.6279], ["Si", 0.3319, 0.6655, 0.6279], ["Si", 0.339, 0.1696, 0.6242], ["Si", 0.5059, 0.5019, 0.6279], ["Si", 0.6673, 0.8376, 0.6294], ["Si", 0.5032, 0.0011, 0.6241], ["Si", 0.6702, 0.3364, 0.6255], ["Si", 0.8378, 0.6699, 0.6285], ["Si", 0.8329, 0.1663, 0.6283], ["C", 0.1633, 0.6633, 0.6141], ["C", 0.3352, 0.0004, 0.6115], ["C", 0.1704, 0.1695, 0.6129], ["C", 0.3371, 0.5008, 0.6135], ["C", 0.4994, 0.832, 0.6128], ["C", 0.5036, 0.3366, 0.6116], ["C", 0.669, 0.6708, 0.6146], ["C", 0.8346, 0.001, 0.6135], ["C", 0.6695, 0.1689, 0.6119], ["C", 0.8344, 0.5023, 0.6123], ["C", 0.0018, 0.8361, 0.6127], ["C", 0.0026, 0.3333, 0.6148], ["Si", 0.1653, 0.6654, 0.5703], ["Si", 0.3334, 0.9998, 0.5688], ["Si", 0.1668, 0.1673, 0.5694], ["Si", 0.3339, 0.5, 0.5699], ["Si", 0.4998, 0.8325, 0.5696], ["Si", 0.5009, 0.3344, 0.5689], ["Si", 0.6671, 0.6677, 0.5705], ["Si", 0.8333, 0.9998, 0.5701], ["Si", 0.6676, 0.1672, 0.5691], ["Si", 0.834, 0.5008, 0.5696], ["Si", 0.9998, 0.8335, 0.5697], ["Si", 0.0005, 0.3334, 0.5705], ["C", 0.1667, 0.5, 0.5552], ["C", 0.3333, 0.8333, 0.5552], ["C", 0.1667, 1.0, 0.5552], ["C", 0.3333, 0.3333, 0.5552], ["C", 0.5, 0.6667, 0.5552], ["C", 0.5, 0.1667, 0.5552], ["C", 0.6667, 0.5, 0.5552], ["C", 0.8333, 0.8333, 0.5552], ["C", 0.6667, 1.0, 0.5552], ["C", 0.8333, 0.3333, 0.5552], ["C", 0.0, 0.6667, 0.5552], ["C", 0.0, 0.1667, 0.5552], ["Si", 0.1667, 0.5, 0.5119], ["Si", 0.3333, 0.8333, 0.5119], ["Si", 0.1667, 1.0, 0.5119], ["Si", 0.3333, 0.3333, 0.5119], ["Si", 0.5, 0.6667, 0.5119], ["Si", 0.5, 0.1667, 0.5119], ["Si", 0.6667, 0.5, 0.5119], ["Si", 0.8333, 0.8333, 0.5119], ["Si", 0.6667, 1.0, 0.5119], ["Si", 0.8333, 0.3333, 0.5119], ["Si", 0.0, 0.6667, 0.5119], ["Si", 0.0, 0.1667, 0.5119], ["C", 0.1667, 0.6667, 0.4975], ["C", 0.3333, 0.0, 0.4975], ["C", 0.1667, 0.1667, 0.4975], ["C", 0.3333, 0.5, 0.4975], ["C", 0.5, 0.8333, 0.4975], ["C", 0.5, 0.3333, 0.4975], ["C", 0.6667, 0.6667, 0.4975], ["C", 0.8333, 0.0, 0.4975], ["C", 0.6667, 0.1667, 0.4975], ["C", 0.8333, 0.5, 0.4975], ["C", 0.0, 0.8333, 0.4975], ["C", 0.0, 0.3333, 0.4975], ["Si", 0.1667, 0.6667, 0.4543], ["Si", 0.3333, 0.0, 0.4543], ["Si", 0.1667, 0.1667, 0.4543], ["Si", 0.3333, 0.5, 0.4543], ["Si", 0.5, 0.8333, 0.4543], ["Si", 0.5, 0.3333, 0.4543], ["Si", 0.6667, 0.6667, 0.4543], ["Si", 0.8333, 0.0, 0.4543], ["Si", 0.6667, 0.1667, 0.4543], ["Si", 0.8333, 0.5, 0.4543], ["Si", 0.0, 0.8333, 0.4543], ["Si", 0.0, 0.3333, 0.4543], ["C", 1.0, 0.5, 0.44], ["C", 0.1667, 0.8333, 0.44], ["C", 0.0, 0.0, 0.44], ["C", 0.1667, 0.3333, 0.44], ["C", 0.3333, 0.6667, 0.44], ["C", 0.3333, 0.1667, 0.44], ["C", 0.5, 0.5, 0.44], ["C", 0.6667, 0.8333, 0.44], ["C", 0.5, 1.0, 0.44], ["C", 0.6667, 0.3333, 0.44], ["C", 0.8333, 0.6667, 0.44], ["C", 0.8333, 0.1667, 0.44], ["Si", 1.0, 0.5, 0.3967], ["Si", 0.1667, 0.8333, 0.3967], ["Si", 0.0, 0.0, 0.3967], ["Si", 0.1667, 0.3333, 0.3967], ["Si", 0.3333, 0.6667, 0.3967], ["Si", 0.3333, 0.1667, 0.3967], ["Si", 0.5, 0.5, 0.3967], ["Si", 0.6667, 0.8333, 0.3967], ["Si", 0.5, 1.0, 0.3967], ["Si", 0.6667, 0.3333, 0.3967], ["Si", 0.8333, 0.6667, 0.3967], ["Si", 0.8333, 0.1667, 0.3967], ["C", 0.1667, 0.6667, 0.3822], ["C", 0.3333, 0.0, 0.3822], ["C", 0.1667, 0.1667, 0.3822], ["C", 0.3333, 0.5, 0.3822], ["C", 0.5, 0.8333, 0.3822], ["C", 0.5, 0.3333, 0.3822], ["C", 0.6667, 0.6667, 0.3822], ["C", 0.8333, 0.0, 0.3822], ["C", 0.6667, 0.1667, 0.3822], ["C", 0.8333, 0.5, 0.3822], ["C", 0.0, 0.8333, 0.3822], ["C", 0.0, 0.3333, 0.3822], ["H", 0.1667, 0.6667, 0.3577], ["H", 0.3333, 0.0, 0.3577], ["H", 0.1667, 0.1667, 0.3577], ["H", 0.3333, 0.5, 0.3577], ["H", 0.5, 0.8333, 0.3577], ["H", 0.5, 0.3333, 0.3577], ["H", 0.6667, 0.6667, 0.3577], ["H", 0.8333, 0.0, 0.3577], ["H", 0.6667, 0.1667, 0.3577], ["H", 0.8333, 0.5, 0.3577], ["H", 0.0, 0.8333, 0.3577], ["H", 0.0, 0.3333, 0.3577], ["Si", 0.9969, 0.5066, 0.9977], ["Si", 0.1677, 0.8383, 0.9986], ["Si", 0.0026, 0.0021, 0.9987], ["Si", 0.1624, 0.3324, 0.9991], ["Si", 0.3356, 0.6723, 0.9981], ["Si", 0.3348, 0.1709, 0.0008], ["Si", 0.5018, 0.4996, 0.0021], ["Si", 0.6645, 0.8315, 0.9997], ["Si", 0.5029, 0.9997, 0.9994], ["Si", 0.6641, 0.3301, 0.0016], ["Si", 0.8304, 0.6671, 0.0007], ["Si", 0.8313, 0.1689, 0.0001], ["C", 0.1677, 0.6692, 0.0128], ["C", 0.3363, 0.0029, 0.0134], ["C", 0.1669, 0.1689, 0.0144], ["C", 0.3322, 0.5017, 0.0125], ["C", 0.5001, 0.8339, 0.0143], ["C", 0.5003, 0.334, 0.0162], ["C", 0.6663, 0.6686, 0.0154], ["C", 0.8327, 0.0005, 0.013], ["C", 0.6653, 0.1655, 0.0153], ["C", 0.8306, 0.5001, 0.0144], ["C", 0.9991, 0.8338, 0.0138], ["C", 0.9986, 0.3376, 0.0132], ["Si", 0.1669, 0.667, 0.0567], ["Si", 0.334, 0.0004, 0.0571], ["Si", 0.1666, 0.167, 0.0575], ["Si", 0.3326, 0.5004, 0.057], ["Si", 0.4998, 0.8334, 0.0575], ["Si", 0.5001, 0.3333, 0.0585], ["Si", 0.667, 0.6674, 0.0581], ["Si", 0.8332, 1.0, 0.0569], ["Si", 0.6661, 0.1661, 0.058], ["Si", 0.8332, 0.5, 0.0576], ["Si", 0.0, 0.8335, 0.0572], ["Si", 0.9998, 0.3344, 0.0569], ["C", 0.1667, 0.5, 0.0719], ["C", 0.3333, 0.8333, 0.0719], ["C", 0.1667, 1.0, 0.0719], ["C", 0.3333, 0.3333, 0.0719], ["C", 0.5, 0.6667, 0.0719], ["C", 0.5, 0.1667, 0.0719], ["C", 0.6667, 0.5, 0.0719], ["C", 0.8333, 0.8333, 0.0719], ["C", 0.6667, 1.0, 0.0719], ["C", 0.8333, 0.3333, 0.0719], ["C", 0.0, 0.6667, 0.0719], ["C", 0.0, 0.1667, 0.0719], ["Si", 0.1667, 0.5, 0.1152], ["Si", 0.3333, 0.8333, 0.1152], ["Si", 0.1667, 1.0, 0.1152], ["Si", 0.3333, 0.3333, 0.1152], ["Si", 0.5, 0.6667, 0.1152], ["Si", 0.5, 0.1667, 0.1152], ["Si", 0.6667, 0.5, 0.1152], ["Si", 0.8333, 0.8333, 0.1152], ["Si", 0.6667, 1.0, 0.1152], ["Si", 0.8333, 0.3333, 0.1152], ["Si", 0.0, 0.6667, 0.1152], ["Si", 0.0, 0.1667, 0.1152], ["C", 0.1667, 0.6667, 0.1297], ["C", 0.3333, 0.0, 0.1297], ["C", 0.1667, 0.1667, 0.1297], ["C", 0.3333, 0.5, 0.1297], ["C", 0.5, 0.8333, 0.1297], ["C", 0.5, 0.3333, 0.1297], ["C", 0.6667, 0.6667, 0.1297], ["C", 0.8333, 0.0, 0.1297], ["C", 0.6667, 0.1667, 0.1297], ["C", 0.8333, 0.5, 0.1297], ["C", 0.0, 0.8333, 0.1297], ["C", 0.0, 0.3333, 0.1297], ["Si", 0.1667, 0.6667, 0.1729], ["Si", 0.3333, 0.0, 0.1729], ["Si", 0.1667, 0.1667, 0.1729], ["Si", 0.3333, 0.5, 0.1729], ["Si", 0.5, 0.8333, 0.1729], ["Si", 0.5, 0.3333, 0.1729], ["Si", 0.6667, 0.6667, 0.1729], ["Si", 0.8333, 0.0, 0.1729], ["Si", 0.6667, 0.1667, 0.1729], ["Si", 0.8333, 0.5, 0.1729], ["Si", 0.0, 0.8333, 0.1729], ["Si", 0.0, 0.3333, 0.1729], ["C", 1.0, 0.5, 0.1871], ["C", 0.1667, 0.8333, 0.1871], ["C", 0.0, 0.0, 0.1871], ["C", 0.1667, 0.3333, 0.1871], ["C", 0.3333, 0.6667, 0.1871], ["C", 0.3333, 0.1667, 0.1871], ["C", 0.5, 0.5, 0.1871], ["C", 0.6667, 0.8333, 0.1871], ["C", 0.5, 1.0, 0.1871], ["C", 0.6667, 0.3333, 0.1871], ["C", 0.8333, 0.6667, 0.1871], ["C", 0.8333, 0.1667, 0.1871], ["Si", 1.0, 0.5, 0.2305], ["Si", 0.1667, 0.8333, 0.2305], ["Si", 0.0, 0.0, 0.2305], ["Si", 0.1667, 0.3333, 0.2305], ["Si", 0.3333, 0.6667, 0.2305], ["Si", 0.3333, 0.1667, 0.2305], ["Si", 0.5, 0.5, 0.2305], ["Si", 0.6667, 0.8333, 0.2305], ["Si", 0.5, 1.0, 0.2305], ["Si", 0.6667, 0.3333, 0.2305], ["Si", 0.8333, 0.6667, 0.2305], ["Si", 0.8333, 0.1667, 0.2305], ["C", 0.1667, 0.6667, 0.2449], ["C", 0.3333, 0.0, 0.2449], ["C", 0.1667, 0.1667, 0.2449], ["C", 0.3333, 0.5, 0.2449], ["C", 0.5, 0.8333, 0.2449], ["C", 0.5, 0.3333, 0.2449], ["C", 0.6667, 0.6667, 0.2449], ["C", 0.8333, 0.0, 0.2449], ["C", 0.6667, 0.1667, 0.2449], ["C", 0.8333, 0.5, 0.2449], ["C", 0.0, 0.8333, 0.2449], ["C", 0.0, 0.3333, 0.2449], ["H", 0.1667, 0.6667, 0.2694], ["H", 0.3333, 0.0, 0.2694], ["H", 0.1667, 0.1667, 0.2694], ["H", 0.3333, 0.5, 0.2694], ["H", 0.5, 0.8333, 0.2694], ["H", 0.5, 0.3333, 0.2694], ["H", 0.6667, 0.6667, 0.2694], ["H", 0.8333, 0.0, 0.2694], ["H", 0.6667, 0.1667, 0.2694], ["H", 0.8333, 0.5, 0.2694], ["H", 0.0, 0.8333, 0.2694], ["H", 0.0, 0.3333, 0.2694], ["Be", 0.9264, 0.5304, 0.8835], ["Be", 0.9835, 0.5674, 0.7931], ["O", 0.8578, 0.5568, 0.8125], ["Be", 0.7363, 0.7234, 0.7438], ["O", 0.384, 0.6073, 0.7832], ["O", 0.6594, 0.8577, 0.6663], ["Al", 0.6593, 0.0087, 0.683], ["Be", 0.0942, 0.9659, 0.7833], ["O", 0.1976, 0.1231, 0.7204], ["O", 0.5259, 0.4956, 0.9647], ["O", 0.9795, 0.5955, 0.7591], ["O", 0.009, 0.0303, 0.7661], ["O", 0.3214, 0.222, 0.7957], ["Be", 0.4976, 0.4654, 0.8973], ["Be", 0.2692, 0.1009, 0.8222], ["Be", 0.2161, 0.7572, 0.8805], ["Be", 0.793, 0.6503, 0.8025], ["Be", 0.5163, 0.3433, 0.9532], ["O", 0.6417, 0.3063, 0.9637], ["O", 0.9845, 0.5301, 0.961], ["O", 0.0426, 0.1052, 0.8646], ["Al", 0.8276, 0.9317, 0.7798], ["Be", 0.91, 0.022, 0.8859], ["O", 0.7791, 0.3866, 0.7195], ["O", 0.3579, 0.4134, 0.8755], ["O", 0.9984, 0.8095, 0.7191], ["O", 0.4194, 0.0766, 0.8155], ["O", 0.7793, 0.8593, 0.8795], ["O", 0.3602, 0.2028, 0.9639], ["Be", 0.6132, 0.491, 0.8404], ["O", 0.2896, 0.7883, 0.8091], ["O", 0.5931, 0.3483, 0.8251], ["Be", 0.3712, 0.182, 0.7246], ["O", 0.3045, 0.0324, 0.9134], ["Al", 0.7073, 0.8098, 0.8419], ["O", 0.8034, 0.251, 0.814], ["Al", 0.101, 0.1641, 0.6892], ["O", 0.6628, 0.3387, 0.6635], ["O", 0.9445, 0.3356, 0.7591], ["O", 0.188, 0.3367, 0.6675], ["Be", 0.8631, 0.7153, 0.6978], ["O", 0.9581, 0.4713, 0.6662], ["Be", 0.2823, 0.8494, 0.7766], ["O", 0.6414, 0.8003, 0.9618], ["Be", 0.3765, 0.0512, 0.8819], ["O", 0.8102, 0.6571, 0.9626], ["O", 0.16, 0.8873, 0.7642], ["Be", 0.3558, 0.9223, 0.8297], ["Be", 0.242, 0.8868, 0.9316], ["O", 0.8505, 0.6749, 0.6647], ["Be", 0.0166, 0.0598, 0.8293], ["O", 0.3579, 0.9015, 0.8651], ["O", 0.1967, 0.3229, 0.7596], ["O", 0.232, 0.7541, 0.9146], ["Be", 0.2558, 0.6416, 0.9308], ["O", 0.5317, 0.7886, 0.8417], ["Be", 0.2028, 0.2608, 0.7909], ["Al", 0.777, 0.3844, 0.8307], ["Be", 0.2136, 0.3701, 0.931], ["Al", 0.2222, 0.2211, 0.8768], ["O", 0.5098, 0.4779, 0.6654], ["O", 0.5431, 0.1848, 0.8746], ["Al", 0.2759, 0.5112, 0.6904], ["O", 0.8711, 0.5918, 0.9095], ["O", 0.0149, 0.0143, 0.9623], ["Be", 0.0492, 0.1273, 0.9383], ["Be", 0.4831, 0.2031, 0.8426], ["O", 0.2422, 0.5062, 0.9131], ["Be", 0.2914, 0.5124, 0.8792], ["Al", 0.5986, 0.9293, 0.7554], ["Be", 0.74, 0.6002, 0.8994], ["O", 0.5008, 0.3274, 0.7105], ["O", 0.4901, 0.3312, 0.917], ["O", 0.5024, 0.0041, 0.6629], ["Al", 0.3754, 0.6809, 0.8179], ["O", 0.3265, 0.6498, 0.6648], ["Be", 0.0534, 0.3382, 0.7352], ["Be", 0.6958, 0.1845, 0.8795], ["Be", 0.652, 0.7912, 0.9034], ["Be", 0.8119, 0.4026, 0.6836], ["Be", 0.0954, 0.1583, 0.743], ["Be", 0.5535, 0.5335, 0.7023], ["Be", 0.468, 0.0308, 0.7362], ["O", 0.8075, 0.1562, 0.6653], ["O", 0.3639, 0.1723, 0.6624], ["O", 0.2667, 0.5755, 0.8497], ["O", 0.1707, 0.8534, 0.9623], ["Be", 0.5177, 0.8443, 0.9446], ["O", 0.7011, 0.006, 0.789], ["Be", 0.7128, 0.0852, 0.821], ["O", 0.3189, 0.1514, 0.857], ["O", 0.6692, 0.0524, 0.8561], ["Be", 0.656, 0.167, 0.9489], ["O", 0.5045, 0.1915, 0.754], ["O", 0.7104, 0.1767, 0.9148], ["Al", 0.3127, 0.5096, 0.75], ["O", 0.5442, 0.8448, 0.9068], ["O", 0.4217, 0.8995, 0.7589], ["Be", 0.6188, 0.3167, 0.7297], ["O", 0.6763, 0.6419, 0.8258], ["O", 0.019, 0.0221, 0.6644], ["O", 0.3569, 0.6979, 0.9601], ["Be", 0.1548, 0.941, 0.7268], ["O", 0.6266, 0.636, 0.9145], ["O", 0.1859, 0.8546, 0.6633], ["O", 0.9225, 0.1009, 0.916], ["O", 0.0688, 0.2245, 0.8113], ["Be", 0.985, 0.7413, 0.7517], ["O", 0.7098, 0.6337, 0.7155], ["Be", 0.5116, 0.3289, 0.6748], ["Be", 0.1203, 0.5634, 0.8423], ["O", 0.6113, 0.0268, 0.7208], ["O", 0.8099, 0.1747, 0.9633], ["Be", 0.5345, 0.9016, 0.8705], ["O", 0.3393, 0.0131, 0.715], ["O", 0.6948, 0.8386, 0.7496], ["O", 0.6335, 0.4821, 0.8754], ["O", 0.0569, 0.4955, 0.8109], ["O", 0.1714, 0.4943, 0.7233], ["O", 0.1453, 0.3209, 0.9618], ["Be", 0.5907, 0.3275, 0.8915], ["Al", 0.9776, 0.3138, 0.7976], ["Al", 0.3423, 0.0006, 0.6756], ["O", 0.009, 0.1951, 0.718], ["Be", 0.9038, 0.4439, 0.7438], ["Be", 0.8274, 0.1528, 0.929], ["O", 0.8416, 0.7429, 0.7727], ["O", 0.2037, 0.2198, 0.9177], ["O", 0.8519, 0.9366, 0.8202], ["Be", 0.9044, 0.5988, 0.9447], ["O", 0.5275, 0.9972, 0.9612], ["O", 0.8167, 0.3769, 0.8694], ["Be", 0.4457, 0.1913, 0.7874], ["Be", 0.6524, 0.6521, 0.9515], ["Be", 0.3225, 0.1717, 0.9291], ["O", 0.0706, 0.6324, 0.8664], ["O", 0.4195, 0.5367, 0.7165], ["O", 0.1108, 0.9864, 0.8176]]}, "structure_after_r2scan": {"lattice_angstrom": [[9.228, 5.328, 0.0], [-9.228, 5.328, 0.0], [0.0, 0.0, 43.697]], "sites_fractional": [["Si", 0.9921, 0.4948, 0.6298], ["Si", 0.1649, 0.8314, 0.6267], ["Si", 0.0001, 0.9998, 0.627], ["Si", 0.17, 0.3336, 0.6276], ["Si", 0.3304, 0.6639, 0.6279], ["Si", 0.3379, 0.1678, 0.6246], ["Si", 0.505, 0.5003, 0.6279], ["Si", 0.6662, 0.8355, 0.629], ["Si", 0.5025, 0.9993, 0.6241], ["Si", 0.6695, 0.3349, 0.6257], ["Si", 0.8369, 0.6684, 0.6283], ["Si", 0.8317, 0.164, 0.628], ["C", 0.1625, 0.6623, 0.6141], ["C", 0.3345, 0.9992, 0.6117], ["C", 0.1693, 0.1677, 0.6131], ["C", 0.3361, 0.4992, 0.6138], ["C", 0.4982, 0.8303, 0.6128], ["C", 0.5025, 0.3349, 0.6119], ["C", 0.6681, 0.6689, 0.6145], ["C", 0.8331, 0.9992, 0.613], ["C", 0.6685, 0.1676, 0.612], ["C", 0.8335, 0.501, 0.6124], ["C", 0.0009, 0.8345, 0.6127], ["C", 0.0013, 0.3318, 0.6146], ["Si", 0.165, 0.6652, 0.5703], ["Si", 0.3333, 0.9996, 0.5688], ["Si", 0.1669, 0.1671, 0.5695], ["Si", 0.3338, 0.4997, 0.57], ["Si", 0.4996, 0.8322, 0.5696], ["Si", 0.5007, 0.3341, 0.569], ["Si", 0.6669, 0.6674, 0.5704], ["Si", 0.8329, 0.9994, 0.5699], ["Si", 0.6674, 0.1671, 0.5691], ["Si", 0.8338, 0.5005, 0.5696], ["Si", 0.9997, 0.8332, 0.5697], ["Si", 0.0002, 0.333, 0.5704], ["C", 0.1667, 0.5, 0.5552], ["C", 0.3333, 0.8333, 0.5552], ["C", 0.1667, 1.0, 0.5552], ["C", 0.3333, 0.3333, 0.5552], ["C", 0.5, 0.6667, 0.5552], ["C", 0.5, 0.1667, 0.5552], ["C", 0.6667, 0.5, 0.5552], ["C", 0.8333, 0.8333, 0.5552], ["C", 0.6667, 1.0, 0.5552], ["C", 0.8333, 0.3333, 0.5552], ["C", 0.0, 0.6667, 0.5552], ["C", 0.0, 0.1667, 0.5552], ["Si", 0.1667, 0.5, 0.5119], ["Si", 0.3333, 0.8333, 0.5119], ["Si", 0.1667, 1.0, 0.5119], ["Si", 0.3333, 0.3333, 0.5119], ["Si", 0.5, 0.6667, 0.5119], ["Si", 0.5, 0.1667, 0.5119], ["Si", 0.6667, 0.5, 0.5119], ["Si", 0.8333, 0.8333, 0.5119], ["Si", 0.6667, 1.0, 0.5119], ["Si", 0.8333, 0.3333, 0.5119], ["Si", 0.0, 0.6667, 0.5119], ["Si", 0.0, 0.1667, 0.5119], ["C", 0.1667, 0.6667, 0.4975], ["C", 0.3333, 0.0, 0.4975], ["C", 0.1667, 0.1667, 0.4975], ["C", 0.3333, 0.5, 0.4975], ["C", 0.5, 0.8333, 0.4975], ["C", 0.5, 0.3333, 0.4975], ["C", 0.6667, 0.6667, 0.4975], ["C", 0.8333, 0.0, 0.4975], ["C", 0.6667, 0.1667, 0.4975], ["C", 0.8333, 0.5, 0.4975], ["C", 0.0, 0.8333, 0.4975], ["C", 0.0, 0.3333, 0.4975], ["Si", 0.1667, 0.6667, 0.4543], ["Si", 0.3333, 0.0, 0.4543], ["Si", 0.1667, 0.1667, 0.4543], ["Si", 0.3333, 0.5, 0.4543], ["Si", 0.5, 0.8333, 0.4543], ["Si", 0.5, 0.3333, 0.4543], ["Si", 0.6667, 0.6667, 0.4543], ["Si", 0.8333, 0.0, 0.4543], ["Si", 0.6667, 0.1667, 0.4543], ["Si", 0.8333, 0.5, 0.4543], ["Si", 0.0, 0.8333, 0.4543], ["Si", 0.0, 0.3333, 0.4543], ["C", 1.0, 0.5, 0.44], ["C", 0.1667, 0.8333, 0.44], ["C", 0.0, 0.0, 0.44], ["C", 0.1667, 0.3333, 0.44], ["C", 0.3333, 0.6667, 0.44], ["C", 0.3333, 0.1667, 0.44], ["C", 0.5, 0.5, 0.44], ["C", 0.6667, 0.8333, 0.44], ["C", 0.5, 1.0, 0.44], ["C", 0.6667, 0.3333, 0.44], ["C", 0.8333, 0.6667, 0.44], ["C", 0.8333, 0.1667, 0.44], ["Si", 1.0, 0.5, 0.3967], ["Si", 0.1667, 0.8333, 0.3967], ["Si", 0.0, 0.0, 0.3967], ["Si", 0.1667, 0.3333, 0.3967], ["Si", 0.3333, 0.6667, 0.3967], ["Si", 0.3333, 0.1667, 0.3967], ["Si", 0.5, 0.5, 0.3967], ["Si", 0.6667, 0.8333, 0.3967], ["Si", 0.5, 1.0, 0.3967], ["Si", 0.6667, 0.3333, 0.3967], ["Si", 0.8333, 0.6667, 0.3967], ["Si", 0.8333, 0.1667, 0.3967], ["C", 0.1667, 0.6667, 0.3822], ["C", 0.3333, 0.0, 0.3822], ["C", 0.1667, 0.1667, 0.3822], ["C", 0.3333, 0.5, 0.3822], ["C", 0.5, 0.8333, 0.3822], ["C", 0.5, 0.3333, 0.3822], ["C", 0.6667, 0.6667, 0.3822], ["C", 0.8333, 0.0, 0.3822], ["C", 0.6667, 0.1667, 0.3822], ["C", 0.8333, 0.5, 0.3822], ["C", 0.0, 0.8333, 0.3822], ["C", 0.0, 0.3333, 0.3822], ["H", 0.1667, 0.6667, 0.3577], ["H", 0.3333, 0.0, 0.3577], ["H", 0.1667, 0.1667, 0.3577], ["H", 0.3333, 0.5, 0.3577], ["H", 0.5, 0.8333, 0.3577], ["H", 0.5, 0.3333, 0.3577], ["H", 0.6667, 0.6667, 0.3577], ["H", 0.8333, 0.0, 0.3577], ["H", 0.6667, 0.1667, 0.3577], ["H", 0.8333, 0.5, 0.3577], ["H", 0.0, 0.8333, 0.3577], ["H", 0.0, 0.3333, 0.3577], ["Si", 0.9965, 0.505, 0.998], ["Si", 0.1665, 0.8364, 0.9988], ["Si", 0.0016, 0.0003, 0.9988], ["Si", 0.1608, 0.3297, 0.9992], ["Si", 0.3345, 0.6704, 0.9984], ["Si", 0.3336, 0.1688, 0.001], ["Si", 0.5006, 0.4975, 0.0021], ["Si", 0.664, 0.8298, 0.9999], ["Si", 0.5019, 0.9977, 0.9996], ["Si", 0.6636, 0.3284, 0.0018], ["Si", 0.8302, 0.6656, 0.0009], ["Si", 0.8309, 0.1675, 0.0004], ["C", 0.167, 0.6679, 0.0129], ["C", 0.3353, 0.0013, 0.0135], ["C", 0.166, 0.1671, 0.0145], ["C", 0.3311, 0.4996, 0.0123], ["C", 0.4995, 0.832, 0.0143], ["C", 0.4996, 0.3324, 0.0161], ["C", 0.6656, 0.6668, 0.0153], ["C", 0.8321, 0.9991, 0.013], ["C", 0.6648, 0.164, 0.0154], ["C", 0.8299, 0.4985, 0.0144], ["C", 0.9984, 0.8324, 0.0139], ["C", 0.9981, 0.3362, 0.0132], ["Si", 0.1668, 0.6667, 0.0567], ["Si", 0.3339, 0.0001, 0.0571], ["Si", 0.1664, 0.1666, 0.0575], ["Si", 0.3323, 0.4998, 0.0569], ["Si", 0.4997, 0.8331, 0.0575], ["Si", 0.5, 0.333, 0.0585], ["Si", 0.6668, 0.6671, 0.0581], ["Si", 0.8329, 0.9995, 0.057], ["Si", 0.666, 0.1659, 0.058], ["Si", 0.8329, 0.4996, 0.0576], ["Si", 0.9998, 0.8332, 0.0572], ["Si", 0.9997, 0.3343, 0.057], ["C", 0.1667, 0.5, 0.0719], ["C", 0.3333, 0.8333, 0.0719], ["C", 0.1667, 1.0, 0.0719], ["C", 0.3333, 0.3333, 0.0719], ["C", 0.5, 0.6667, 0.0719], ["C", 0.5, 0.1667, 0.0719], ["C", 0.6667, 0.5, 0.0719], ["C", 0.8333, 0.8333, 0.0719], ["C", 0.6667, 1.0, 0.0719], ["C", 0.8333, 0.3333, 0.0719], ["C", 0.0, 0.6667, 0.0719], ["C", 0.0, 0.1667, 0.0719], ["Si", 0.1667, 0.5, 0.1152], ["Si", 0.3333, 0.8333, 0.1152], ["Si", 0.1667, 1.0, 0.1152], ["Si", 0.3333, 0.3333, 0.1152], ["Si", 0.5, 0.6667, 0.1152], ["Si", 0.5, 0.1667, 0.1152], ["Si", 0.6667, 0.5, 0.1152], ["Si", 0.8333, 0.8333, 0.1152], ["Si", 0.6667, 1.0, 0.1152], ["Si", 0.8333, 0.3333, 0.1152], ["Si", 0.0, 0.6667, 0.1152], ["Si", 0.0, 0.1667, 0.1152], ["C", 0.1667, 0.6667, 0.1297], ["C", 0.3333, 0.0, 0.1297], ["C", 0.1667, 0.1667, 0.1297], ["C", 0.3333, 0.5, 0.1297], ["C", 0.5, 0.8333, 0.1297], ["C", 0.5, 0.3333, 0.1297], ["C", 0.6667, 0.6667, 0.1297], ["C", 0.8333, 0.0, 0.1297], ["C", 0.6667, 0.1667, 0.1297], ["C", 0.8333, 0.5, 0.1297], ["C", 0.0, 0.8333, 0.1297], ["C", 0.0, 0.3333, 0.1297], ["Si", 0.1667, 0.6667, 0.1729], ["Si", 0.3333, 0.0, 0.1729], ["Si", 0.1667, 0.1667, 0.1729], ["Si", 0.3333, 0.5, 0.1729], ["Si", 0.5, 0.8333, 0.1729], ["Si", 0.5, 0.3333, 0.1729], ["Si", 0.6667, 0.6667, 0.1729], ["Si", 0.8333, 0.0, 0.1729], ["Si", 0.6667, 0.1667, 0.1729], ["Si", 0.8333, 0.5, 0.1729], ["Si", 0.0, 0.8333, 0.1729], ["Si", 0.0, 0.3333, 0.1729], ["C", 1.0, 0.5, 0.1871], ["C", 0.1667, 0.8333, 0.1871], ["C", 0.0, 0.0, 0.1871], ["C", 0.1667, 0.3333, 0.1871], ["C", 0.3333, 0.6667, 0.1871], ["C", 0.3333, 0.1667, 0.1871], ["C", 0.5, 0.5, 0.1871], ["C", 0.6667, 0.8333, 0.1871], ["C", 0.5, 1.0, 0.1871], ["C", 0.6667, 0.3333, 0.1871], ["C", 0.8333, 0.6667, 0.1871], ["C", 0.8333, 0.1667, 0.1871], ["Si", 1.0, 0.5, 0.2305], ["Si", 0.1667, 0.8333, 0.2305], ["Si", 0.0, 0.0, 0.2305], ["Si", 0.1667, 0.3333, 0.2305], ["Si", 0.3333, 0.6667, 0.2305], ["Si", 0.3333, 0.1667, 0.2305], ["Si", 0.5, 0.5, 0.2305], ["Si", 0.6667, 0.8333, 0.2305], ["Si", 0.5, 1.0, 0.2305], ["Si", 0.6667, 0.3333, 0.2305], ["Si", 0.8333, 0.6667, 0.2305], ["Si", 0.8333, 0.1667, 0.2305], ["C", 0.1667, 0.6667, 0.2449], ["C", 0.3333, 0.0, 0.2449], ["C", 0.1667, 0.1667, 0.2449], ["C", 0.3333, 0.5, 0.2449], ["C", 0.5, 0.8333, 0.2449], ["C", 0.5, 0.3333, 0.2449], ["C", 0.6667, 0.6667, 0.2449], ["C", 0.8333, 0.0, 0.2449], ["C", 0.6667, 0.1667, 0.2449], ["C", 0.8333, 0.5, 0.2449], ["C", 0.0, 0.8333, 0.2449], ["C", 0.0, 0.3333, 0.2449], ["H", 0.1667, 0.6667, 0.2694], ["H", 0.3333, 0.0, 0.2694], ["H", 0.1667, 0.1667, 0.2694], ["H", 0.3333, 0.5, 0.2694], ["H", 0.5, 0.8333, 0.2694], ["H", 0.5, 0.3333, 0.2694], ["H", 0.6667, 0.6667, 0.2694], ["H", 0.8333, 0.0, 0.2694], ["H", 0.6667, 0.1667, 0.2694], ["H", 0.8333, 0.5, 0.2694], ["H", 0.0, 0.8333, 0.2694], ["H", 0.0, 0.3333, 0.2694], ["Be", 0.9255, 0.5248, 0.8839], ["Be", 0.9839, 0.562, 0.7933], ["O", 0.8579, 0.5509, 0.8125], ["Be", 0.7372, 0.7225, 0.7441], ["O", 0.3794, 0.5963, 0.7834], ["O", 0.6575, 0.8531, 0.6661], ["Al", 0.6588, 0.0049, 0.6828], ["Be", 0.0936, 0.9615, 0.7835], ["O", 0.1842, 0.1136, 0.7182], ["O", 0.5254, 0.4928, 0.9647], ["O", 0.9806, 0.591, 0.7593], ["O", 0.007, 0.0243, 0.7661], ["O", 0.3235, 0.2155, 0.7941], ["Be", 0.4982, 0.4622, 0.8977], ["Be", 0.2713, 0.0986, 0.8217], ["Be", 0.2132, 0.7538, 0.8808], ["Be", 0.794, 0.6458, 0.8029], ["Be", 0.5151, 0.3404, 0.9534], ["O", 0.6397, 0.3027, 0.9638], ["O", 0.9847, 0.5274, 0.9612], ["O", 0.0435, 0.1028, 0.8649], ["Al", 0.8264, 0.9314, 0.7805], ["Be", 0.912, 0.0218, 0.8865], ["O", 0.7796, 0.3855, 0.7195], ["O", 0.3598, 0.4134, 0.8761], ["O", 0.9944, 0.8017, 0.7192], ["O", 0.4191, 0.0714, 0.816], ["O", 0.7807, 0.8587, 0.8804], ["O", 0.3588, 0.2009, 0.964], ["Be", 0.6127, 0.4864, 0.8409], ["O", 0.2915, 0.7841, 0.8091], ["O", 0.5937, 0.3447, 0.8258], ["Be", 0.3514, 0.1723, 0.7183], ["O", 0.3014, 0.0285, 0.9136], ["Al", 0.7095, 0.8057, 0.8426], ["O", 0.8054, 0.2464, 0.8151], ["Al", 0.0845, 0.1584, 0.6883], ["O", 0.6635, 0.338, 0.6638], ["O", 0.9429, 0.3315, 0.7599], ["O", 0.1815, 0.3329, 0.6676], ["Be", 0.861, 0.713, 0.6974], ["O", 0.9591, 0.4694, 0.6663], ["Be", 0.282, 0.8444, 0.7765], ["O", 0.6404, 0.797, 0.9619], ["Be", 0.376, 0.0455, 0.8825], ["O", 0.8101, 0.6549, 0.9627], ["O", 0.1587, 0.8829, 0.7641], ["Be", 0.355, 0.9172, 0.83], ["Be", 0.2391, 0.8831, 0.932], ["O", 0.8487, 0.671, 0.6645], ["Be", 0.0184, 0.0571, 0.8296], ["O", 0.3524, 0.8967, 0.8654], ["O", 0.1954, 0.3148, 0.7584], ["O", 0.2295, 0.7507, 0.9149], ["Be", 0.2526, 0.638, 0.9314], ["O", 0.5322, 0.7817, 0.8423], ["Be", 0.2061, 0.2572, 0.7903], ["Al", 0.777, 0.3796, 0.831], ["Be", 0.2122, 0.3668, 0.9311], ["Al", 0.2234, 0.22, 0.8768], ["O", 0.5108, 0.4775, 0.6658], ["O", 0.541, 0.1799, 0.875], ["Al", 0.2671, 0.5076, 0.6901], ["O", 0.8699, 0.5863, 0.9099], ["O", 0.0137, 0.0115, 0.9624], ["Be", 0.0499, 0.1299, 0.9396], ["Be", 0.4824, 0.1996, 0.843], ["O", 0.2391, 0.5029, 0.9134], ["Be", 0.2915, 0.5106, 0.8797], ["Al", 0.5996, 0.9296, 0.7554], ["Be", 0.7404, 0.5971, 0.8996], ["O", 0.4958, 0.3101, 0.7114], ["O", 0.4898, 0.3277, 0.9172], ["O", 0.5021, 0.0007, 0.663], ["Al", 0.3757, 0.6745, 0.8181], ["O", 0.3228, 0.6476, 0.6649], ["Be", 0.0482, 0.3313, 0.7356], ["Be", 0.6937, 0.1786, 0.8799], ["Be", 0.6536, 0.789, 0.9043], ["Be", 0.8126, 0.402, 0.6836], ["Be", 0.0889, 0.1503, 0.7424], ["Be", 0.5553, 0.5561, 0.6996], ["Be", 0.4707, 0.0335, 0.7371], ["O", 0.8081, 0.1514, 0.6651], ["O", 0.3647, 0.1694, 0.6629], ["O", 0.2659, 0.5712, 0.85], ["O", 0.1682, 0.8503, 0.9625], ["Be", 0.517, 0.8413, 0.9451], ["O", 0.7, 0.0031, 0.7894], ["Be", 0.7119, 0.0815, 0.8215], ["O", 0.3199, 0.1531, 0.8564], ["O", 0.6679, 0.0473, 0.8565], ["Be", 0.6549, 0.1637, 0.9495], ["O", 0.5298, 0.1879, 0.7567], ["O", 0.7086, 0.1729, 0.9151], ["Al", 0.3097, 0.5033, 0.7496], ["O", 0.5436, 0.8407, 0.9069], ["O", 0.4206, 0.8955, 0.7584], ["Be", 0.6173, 0.3056, 0.7306], ["O", 0.6794, 0.6383, 0.8265], ["O", 0.0092, 0.0159, 0.664], ["O", 0.3552, 0.6957, 0.9603], ["Be", 0.1486, 0.933, 0.7267], ["O", 0.6273, 0.6332, 0.9147], ["O", 0.1857, 0.8525, 0.6635], ["O", 0.9248, 0.1034, 0.9163], ["O", 0.0726, 0.2217, 0.8111], ["Be", 0.9815, 0.734, 0.752], ["O", 0.7071, 0.6382, 0.7147], ["Be", 0.5148, 0.3288, 0.6758], ["Be", 0.12, 0.56, 0.8424], ["O", 0.6108, 0.0226, 0.7205], ["O", 0.8092, 0.1738, 0.9636], ["Be", 0.5378, 0.8958, 0.8711], ["O", 0.3385, 0.014, 0.7154], ["O", 0.6947, 0.8364, 0.7505], ["O", 0.634, 0.4779, 0.8759], ["O", 0.0573, 0.491, 0.8113], ["O", 0.1654, 0.4865, 0.7235], ["O", 0.1404, 0.3136, 0.9617], ["Be", 0.5906, 0.3229, 0.8921], ["Al", 0.9783, 0.3092, 0.7983], ["Al", 0.3428, 0.9966, 0.6757], ["O", 0.9983, 0.187, 0.7186], ["Be", 0.9027, 0.4392, 0.744], ["Be", 0.8278, 0.1528, 0.9294], ["O", 0.8402, 0.7353, 0.7727], ["O", 0.2048, 0.219, 0.9177], ["O", 0.8525, 0.9332, 0.8206], ["Be", 0.9032, 0.595, 0.9451], ["O", 0.5273, 0.9949, 0.9615], ["O", 0.8163, 0.3719, 0.8698], ["Be", 0.4513, 0.1853, 0.7869], ["Be", 0.6521, 0.6489, 0.9518], ["Be", 0.3195, 0.1675, 0.9296], ["O", 0.0694, 0.6278, 0.8666], ["O", 0.4157, 0.5375, 0.7155], ["O", 0.1125, 0.9839, 0.8176]]}, "definitions": "The barrier for holes is the channel's valence edge less the insulator's, and that for electrons is the insulator's conduction edge less the channel's. By our own rule, the glass's valence edge passes over one filled level for every 20 anions, which in oxides usually puts it 0.2 to 0.7 eV under the highest, and with nitrogen can put it further. Its conduction edge passes over up to as many empty levels that are spread over fewer than ten atoms.", "run_times": ["r²SCAN and HSE06 on the channel's crystal (8 atoms): 8 s on 16 vCPUs (Intel Xeon).", "melt, quench and vibrations of the glass with PET-MAD, 6 runs (147 atoms): 2,526 to 6,368 s each on 4 vCPUs (AMD EPYC).", "r²SCAN relaxation of the glass in the DFT code, 6 runs (147 atoms): 114 to 233 s each on 16 vCPUs (AMD EPYC).", "levels of the glass in the DFT code, once with HSE06 and twice with dielectric-dependent PBE0, 6 runs (147 atoms): 139 to 283 s each on 16 vCPUs (AMD EPYC, Intel Xeon).", "melt and quench of the insulator on the channel with PET-MAD, 10 runs (306 atoms): 818 to 2,389 s each on 16 vCPUs (AMD EPYC, Intel Xeon).", "r²SCAN relaxation of the stack in the DFT code, 10 runs (402 atoms): 170 to 422 s each on 16 vCPUs (AMD EPYC, Intel Xeon)."]}